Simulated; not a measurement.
{"formula": "Pr3Sn5", "space_group": "Cmcm", "property": "core-level shift in X-ray photoemission", "of": {"line": "Sn 3d", "reference": "white tin, in space group 141"}, "method": {"name": "r²SCAN without spin–orbit coupling, with a core electron lifted to the Fermi level on one atom in a supercell of 48 atoms, and the valence electrons relaxed (ΔSCF). Our own script subtracts the reference crystal's result", "program": "VASP 6.6.1", "known_error": "In our tests on 43 lines of metals it missed the measured shifts by 0.3 eV on average, and Pd's and Pt's in intermetallics were about 0.6 too high."}, "notes": ["The sites of Sn are numbered as the structure lists them, and a value without a site is the mean over its atoms.", "A positive shift is a higher binding energy than the reference's. The initial-state part is from the level's depth in the ground state, and the screening part is positive where the hole is screened less well than in the reference. Satellites, vibrations and surfaces are left out.", "The level's depth is from the crystal's own cell, and the screening part from two runs of the supercell with the same settings, with the hole and without. There the hole's atom is a species of its own, and the others may have softer PAW files.", "The reference was calculated at its measured structure.", "The remaining notes are on the crystal's structure and ground state.", "A real form can lie above another if it is made at high pressure or temperature. DFT can also misrank two forms, as r²SCAN puts rutile above anatase, and hcp Co above bcc.", "Pr is calculated as trivalent, with its 4f electrons held in the core, so their moment and levels are left out. Its PAW file is pslibrary's, regenerated with an added f projector that was set by agreement with VASP.", "The ground state's values with spin–orbit coupling are our DFT code's without it, plus the changes that VASP finds in r²SCAN, since our DFT code can't add it with our PAW files that hold 4f electrons in the core."], "caution": "The crystal's structure or ground state is in some doubt; see the notes after the results.", "values": {"binding_energy_from_the_fermi_level_eV": 484.91, "binding_energy_shift_eV": 0.01, "initial_state_part_eV": 0.0, "screening_part_eV": 0.01, "binding_energy_from_the_fermi_level_by_site_eV": {"Sn1": 484.9, "Sn2": 484.92, "Sn3": 484.91}, "binding_energy_shift_by_site_eV": {"Sn1": 0.0, "Sn2": 0.02, "Sn3": 0.01}, "initial_state_part_by_site_eV": {"Sn1": -0.03, "Sn2": 0.04, "Sn3": -0.02}, "screening_part_by_site_eV": {"Sn1": 0.03, "Sn2": -0.02, "Sn3": 0.03}, "counted_from": "the Fermi level", "reference_counted_from": "the Fermi level"}, "structure": {"cell": {"a": 10.327, "b": 8.25, "c": 10.68}, "sites": [["Pr", "4c", 0, 0.1384, 0.25], ["Pr", "8e", 0.3003, 0, 0], ["Sn", "4c", 0, 0.5277, 0.25], ["Sn", "8f", 0, 0.1765, 0.5486], ["Sn", "8g", 0.2101, 0.7849, 0.25]], "relaxed_in": "r²SCAN", "starting_structure": "a calculated one from the Materials Project"}, "ground_state": {"method": "r²SCAN", "program": "our DFT code", "energy_above_hull_meV_per_atom": 24, "magnetic_order_without_4f_moments": "none"}, "notes_on_the_results": {"notes": ["The remaining notes are on the crystal's structure and ground state.", "The crystal lies 24 meV per atom above another structure of this formula, one built by analogy with a form of Pr₃Ge₅, in space group Fdd2."]}, "run_times": {"this_property": ["VASP, r²SCAN ground state with its core levels, 2 runs: 51 s (2 atoms, 4,320 k-points) and 7.7 min (16 atoms, 192 k-points) on 16 vCPUs (AMD EPYC).", "VASP, r²SCAN ΔSCF core-level binding energy from a ground state and a core-hole run, 4 runs (3×3×3 k-mesh): from 2.8 min (32 atoms) to 25 min (48 atoms) on 16 vCPUs, summing to 48 min.", "Together these used 15 vCPU-hours.", "Its runs, timed or not, include those on its reference."]}}